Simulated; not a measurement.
{"formula": "PuSb", "space_group": "P4/mmm", "property": "relaxed structure and formation energy", "method": {"name": "r²SCAN+rVV10", "program": "dft", "known_error": "On compounds of Pa to Cm in our tests, with or without rVV10, it missed over 50 measured formation enthalpies by 0.07 to 0.08 eV per atom and 147 volumes by 2.2% on average."}, "notes": ["The hull is built from a list of measured and predicted phases of these elements, in the same method. Most of those were relaxed by a learned potential and then loosely by DFT, which in a few left the potential's cell as it was.", "In our tests the cohesive energies of Th to Cm missed by up to 1 eV per atom.", "The density takes Pu's mass number as 244.", "The states at the Fermi level are averaged over about 0.1 eV.", "A partly filled 5f shell has several states in r²SCAN, and a calculation can end in one that is up to 0.1 eV per atom above the lowest, with another gap and another ranking of the magnetic orders. In our tests, r²SCAN's volumes for metals with moments on plutonium ran from 6% too small to 10% too large. An order of the 5f electrons can distort a crystal far more here than it really does: in our tests it strained a cubic one by 3.5%.", "The moments on plutonium are the spins alone, without the orbital moment, which opposes the spin and is usually as large or larger. The real moments on plutonium, and their order, may be quite different, and in many such metals they vanish. With five 5f electrons plutonium's real moment is about 1 μB at most, and with six it is zero, so a larger spin here doesn't mean a larger real moment.", "Plutonium has no stable isotope, so this crystal is radioactive.", "DFT can miss strong correlation in the 5f bands of plutonium, so the real states at the Fermi level may be quite different.", "r²SCAN+rVV10 can give a metal moments that are too large, or that the real one lacks, and can choose the wrong order."], "caution": "Some of these results are doubtful; see the notes after them.", "structure": {"cell": {"a": 4.089, "c": 3.206}, "sites": [["Pu", "1a", 0, 0, 0], ["Sb", "1d", 0.5, 0.5, 0.5]], "relaxed_in": "r²SCAN+rVV10", "before_relaxation": {"source": "a calculated one from the Materials Project", "space_group": "P4/mmm", "cell": {"a": 3.539, "c": 4.242}, "sites": [["Pu", "1a", 0, 0, 0], ["Sb", "1d", 0.5, 0.5, 0.5]]}}, "values": {"formation_energy_eV_per_atom": -0.922, "energy_above_hull_meV_per_atom": 39, "cohesive_energy_eV_per_atom": 4.17, "band_gap_eV": 0.0, "states_at_fermi_level_per_eV_per_atom": 1.06, "unenhanced_sommerfeld_coefficient_mJ_per_K2_per_mol_of_atoms": 2.49, "density_g_per_cm3": 11.33, "volume_Å3_per_atom": 26.8, "magnetic_order": "ferromagnetic", "kind_of_order_is_decided_in_this_method": false, "net_moment_μB_per_formula_unit": 5.75, "formation_energy_with_spin_orbit_eV_per_atom": -0.868, "band_gap_with_spin_orbit_eV": 0.0, "states_at_fermi_level_with_spin_orbit_per_eV_per_atom": 1.97, "dimensions_of_bonding": 3, "is_polar": false, "nearest_neighbours_Å": {"Pu–Pu": 3.21, "Sb–Sb": 3.21}, "neighbours": {"Pu": "2 Pu at 3.21 Å and 8 Sb at 3.31 Å", "Sb": "2 Sb at 3.21 Å and 8 Pu at 3.31 Å"}, "lowest_mixture_of_other_formulas": [{"formula": "Pu4Sb3", "space_group": "I-43d", "share_of_atoms": 0.7, "formation_energy_eV_per_atom": -0.98, "structure_is_from": "the Materials Project"}, {"formula": "PuSb2", "space_group": "Cmce", "share_of_atoms": 0.3, "formation_energy_eV_per_atom": -0.715, "structure_is_from": "the Materials Project"}], "energy_above_that_mixture_meV_per_atom": -22}, "measured": ["Measured on PuSb (fcc, Fm-3m): density 9.86 g/cm³.", "Measured on PuSb (Fm-3m): formation enthalpy -150 kJ/mol (298 K).", "Measured on PuSb (Fm-3m): formation enthalpy -0.77732 eV/atom (298 K).", "Measured on PuSb (Fm-3m): formation enthalpy -150 kJ/mol, or -0.77732 eV/atom (298 K).", "Measured on PuSb (Fm-3m): saturation moment per atom 0.335 μB (magnetization along the easy [100] axis).", "Measured on PuSb (Fm-3m): saturation moment per atom 0.34 μB (single crystal, 5 K, SQUID magnetization).", "Measured on PuSb (Fm-3m): volume 30.15 Å³/atom (diffraction)."], "notes_on_the_results": {"notes": ["A learned potential took the first steps in at least one of the crystal's relaxations, and DFT finished the one that gave this structure. No distortion of lower symmetry was looked for, except any that an order of spins or orbitals brings, so the crystal may be unstable against one.", "The values with spin–orbit coupling rest on a further run, with no atom moved and the spins started along c. All the others leave it out. With Pa to Cm we haven't tested the coupling's effect on the formation energy against measurement, and it can differ much between functionals and between programs. The coupling's change in the states at the Fermi level is only rough, above all near a band's edge, since its tetrahedra aren't corrected for the bands' curvature.", "The crystal's relaxation moved far from the starting structure.", "The formation energy is relative to distorted δ-Pu (not its usual form, antiferromagnetic in r²SCAN+rVV10, unlike the real metal) and rhombohedral Sb.", "The crystal lies 39 meV per atom above another structure of this formula, a measured one (COD 1537951) in space group Fm-3m. That structure has a formation energy of −0.962 eV per atom and 31.6 Å³ per atom, and is listed with 2 atoms in its primitive cell. On its own mesh of k-points, that structure's gap is zero in r²SCAN+rVV10 (a full calculation may find another magnetic order, and a gap that differs by about 1 eV).", "The magnetic order is undecided, since an order that lay near or below parallel spins in rougher runs has no final run on this structure.", "Spin–orbit coupling's change in the states at the Fermi level is so large that it may come from a sharp peak in the density of states, and is then unreliable."]}, "run_times": {"relaxation_and_ground_state": ["r²SCAN+rVV10 single point, 26 runs (spin-polarised): from 12 s (2 atoms, 192 k-points) to 97 s (2 atoms, 3,960 k-points) on 4 vCPUs, summing to 12 min.", "r²SCAN+rVV10 single point (8 atoms, 324 k-points, spin-polarised, light settings): 17 s on 16 vCPUs (AMD EPYC).", "r²SCAN+rVV10 relaxation, 14 runs (spin-polarised): from 14 s (4 atoms, 384 k-points, 2 steps) to 2.5 min (4 atoms, 1,980 k-points, 5 steps) on 16 vCPUs (AMD EPYC), summing to 14 min.", "r²SCAN+rVV10 relaxation, 3 runs (4 atoms, spin-polarised): from 97 s (378 k-points, 4 steps) to 6.3 min (1,980 k-points, 5 steps) on 4 vCPUs (Intel Xeon), summing to 12 min.", "r²SCAN+rVV10 single point with band energies (2 atoms, 3,960 k-points, bands at 614 k-points, spin-polarised): 3.5 min on 4 vCPUs (Intel Xeon).", "r²SCAN+rVV10 single point with density of states (2 atoms, 2,662 k-points, spin-polarised): 3.4 min on 4 vCPUs (Intel Xeon).", "r²SCAN+rVV10+SOC single point with density of states (2 atoms, 2,662 k-points): 6.0 min on 4 vCPUs (Intel Xeon).", "Together these used 6.3 vCPU-hours."]}}